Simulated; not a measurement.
{"formula": "Cu2O3", "space_group": "Cmmm", "property": "optical response and colour of a metal", "method": {"name": "r²SCAN", "program": "dft", "known_error": "In our tests on 21 metals, its reflectance near 633 nm missed the measured one by 4 percentage points in the median, but by 19 to 28 in copper, TiN and AuAl₂, and in an earlier test by 38 in VN."}, "notes": ["The spectrum is that of independent particles, without local fields or spin–orbit coupling. The free electrons' damping isn't calculated, but taken as 0.1 eV. The transitions between bands are smeared by 0.1 eV, and their lifetimes, which would smooth peaks and dips, are left out.", "A reflectance is a flat surface's at normal incidence, and the colour is that of its mirror reflection in daylight. They and ε are means over polarisations. The film is free-standing and has that mean ε, and the sunlight is AM1.5G. The sphere is far smaller than the wavelength, and a value for a range is a mean over photon energy. The dip is the lowest clear local minimum from 390 to 750 nm, and its place is only rough.", "r²SCAN puts the filled d bands of Cu too high, so any transitions from them begin too low, in a true metal by some tenths of an eV. These are the figures of the magnetic order that is given, and can change much with that order. The plasma energy and colour can be far off if the moments are false.", "The lowest plasmon is taken as the first energy at which ε₁ rises through zero with an ε₂ under 2, or under 5 if that zero is sharp. The strongest peak of energy loss can lie far higher.", "The remaining notes are on the crystal's structure and ground state.", "Without a U, r²SCAN can turn an insulating oxide or halide with moments into a metal.", "r²SCAN can give a metal moments that are too large, or that the real one lacks, and can choose the wrong order."], "caution": "The crystal's structure or ground state is in some doubt; see the notes after the results.", "structure": {"cell": {"a": 7.301, "b": 9.438, "c": 2.867}, "sites": [["Cu", "2a", 0, 0, 0], ["Cu", "2b", 0.5, 0, 0], ["Cu", "4f", 0.25, 0.25, 0.5], ["O", "4j", 0, 0.1301, 0.5], ["O", "8p", 0.1804, 0.3686, 0]], "relaxed_in": "r²SCAN", "starting_structure": "a calculated one from the Alexandria database"}, "values": {"unscreened_plasma_energy_of_free_electrons_eV": 2.31, "least_unscreened_plasma_energy_over_polarisations_eV": 1.14, "polarisation_of_plasmon_and_onset": "along c", "lowest_plasmon_eV": 5.32, "interband_onset_eV": null, "reflectance_percent": {"450 nm": 45, "550 nm": 44, "633 nm": 45, "650 nm": 46}, "permittivity_at_633_nm": {"ε1": 0.7, "ε2": 14}, "dip_in_reflectance": {"wavelength_nm": 580, "reflectance_percent": 42}, "interband_ε2": {"0.5 eV": 21, "0.75 eV": 21, "1 eV": 18, "1.25 eV": 17, "1.5 eV": 17, "2 eV": 13, "3 eV": 8.0, "5 eV": 2.2}, "colour_CIELAB": {"L*": 72, "a*": -1, "b*": -1, "C*": 2}, "sunlight_absorbed_by_an_opaque_piece_percent": 52, "daylight_through_a_10_nm_film_percent": 34, "width_of_hyperbolic_range_eV": 0.28, "absorption_of_a_small_sphere_in_water_um2_per_um3": {"400 to 700 nm": 23, "700 to 1350 nm": 7.5}, "mean_interband_ε2_from_800_to_2500_nm": 19}, "ground_state": {"method": "r²SCAN", "program": "dft", "energy_above_hull_meV_per_atom": 79, "magnetic_order": "ferromagnetic", "kind_of_order_is_decided_in_this_method": false}, "notes_on_the_results": {"notes": ["The free electrons' plasma energy is 2.31 eV (1.8 along a, 1.1 along b and 3.4 along c). The plasmon is given for light polarised along c, where the crystal conducts best. That polarisation's ε₁ first rises through zero at 0.80 eV, but with an ε₂ of 11 that is too damped to count as a plasmon. The lowest zero that is sharp, or has little loss, is the plasmon at 5.32 eV. By axis, the lowest plasmons are: 5.08 eV (a zero at 0.27 eV is too damped) along a, 7.17 eV (a zero at 0.14 eV is too damped) along b and 5.32 eV (a zero at 0.80 eV is too damped) along c.", "Up to 8 eV, the mean ε₂ of the transitions between bands has local peaks of 22 at 0.6 eV and 2.1 at 6.6 eV. For light polarised along c, the ε₂ of the transitions between bands is already over 1 at 0.3 eV, the lowest energy that is looked at, so no onset is given. A clear window, in which it stays under 1 just above the plasmon, is looked for only where the plasmon lies under 5 eV.", "At 633 nm, by axis, ε is 0.03 + 7.2i along a, 1.3 + 21i along b and 0.76 + 13i along c. Depending on the polarisation, it reflects 37% along a, 54% along b and 45% along c, a contrast of 17 points.", "Between 0.5 and 5 eV, a small sphere of it in water absorbs with its most prominent peak at 4.91 eV, where its cross-section for each volume is 103 μm² per μm³ and ε is −2.0 + 3.1i for the polarisation that absorbs most. The sphere's plasmon needs ε₁ near −3.5 and a small ε₂.", "From 0.3 eV, the lowest energy that is looked at, to 0.58 eV the crystal is hyperbolic: ε₁ is negative for one polarisation and positive for another, and in both larger in size than ε₂. The loss matters least at 0.39 eV, where ε is 14 + 36i along a, 30 + 18i along b and −51 + 23i along c. Its upper end is set by the positive ε₁, and just beyond it ε is 25 + 26i along b.", "The remaining notes are on the crystal's structure and ground state.", "Another structure of this formula, one from the Materials Project in space group Fdd2, lies 6 meV per atom below the crystal.", "The magnetic order is undecided, since the lowest states are too close to rank with confidence."]}, "run_times": {"this_property": ["r²SCAN single point with independent-particle optics (10 atoms, 1,056 k-points, 528-point k-mesh for the optics, 93 bands, k·p interpolation between the k-points, spin-polarised): 48 s on 16 vCPUs (AMD EPYC)."]}}